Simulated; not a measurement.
{"formula": "Hf2C", "space_group": "Fd-3m", "property": "relaxed structure and formation energy", "method": {"name": "r²SCAN", "program": "dft", "known_error": "On alloys and other crystals with few anions or none in our tests, it missed measured formation enthalpies by 0.05 eV per atom and volumes by 1.5% on average. Its competing phases and elements may have used any of our builds. Put on one zero, their energies agreed within 0.13 meV per atom in nine of ten, but about one magnetic run in fifty ended in another state."}, "notes": ["A learned potential took the relaxation's first steps, and DFT finished it. No distortion of lower symmetry was looked for, except any that an order of spins or orbitals brings, so the crystal may be unstable against one.", "The values with spin–orbit coupling rest on a further run, with no atom moved. All the others leave it out.", "The hull is built from a list of measured and predicted phases of these elements, in the same method. Most of those were relaxed by a learned potential and then loosely by DFT, which in a few left the potential's cell as it was.", "In our tests the cohesive energies of 22 transition metals missed by 0.4 eV per atom on average, and a compound carries its elements' errors in proportion.", "The states at the Fermi level are averaged over about 0.1 eV.", "The formation energy is relative to hcp Hf and graphite."], "values": {"formation_energy_eV_per_atom": -0.766, "energy_above_hull_meV_per_atom": 8, "cohesive_energy_eV_per_atom": 7.55, "band_gap_eV": 0.0, "states_at_fermi_level_per_eV_per_atom": 0.32, "unenhanced_sommerfeld_coefficient_mJ_per_K2_per_mol_of_atoms": 0.76, "density_g_per_cm3": 12.41, "volume_Å3_per_atom": 16.45, "magnetic_order": "none", "formation_energy_with_spin_orbit_eV_per_atom": -0.768, "band_gap_with_spin_orbit_eV": 0.0, "states_at_fermi_level_with_spin_orbit_per_eV_per_atom": 0.32, "dimensions_of_bonding": 3, "is_polar": false, "nearest_neighbours_Å": {"Hf–C": 2.26}, "neighbours": {"Hf": "3 C at 2.26 Å and 12 Hf (3 at 3.12, 6 at 3.27 and 3 at 3.41 Å)", "C": "6 Hf at 2.26 Å [CHf₆ octahedron]"}, "lowest_mixture_of_other_formulas": [{"formula": "Hf3C2", "space_group": "Fddd", "share_of_atoms": 0.833, "formation_energy_eV_per_atom": -0.929, "structure_is_from": "Alexandria"}, {"formula": "Hf", "share_of_atoms": 0.167}], "energy_above_that_mixture_meV_per_atom": 8}, "structure": {"origin_choice": 2, "cell": {"a": 9.244}, "sites": [["Hf", "32e", 0.2445, 0.2445, 0.2445], ["C", "16c", 0, 0, 0]], "relaxed_in": "r²SCAN", "before_relaxation": {"source": "a calculated one from the Alexandria database", "space_group": "Fd-3m", "origin_choice": 2, "cell": {"a": 9.271}, "sites": [["Hf", "32e", 0.2443, 0.2443, 0.2443], ["C", "16c", 0, 0, 0]]}}, "notes_on_the_results": {"notes": ["Through its 3 C, Hf shares edges with 3 Hf, and corners with 9 Hf (Hf–C–Hf 93 to 180°).", "Another structure of this formula, one built by analogy with a form of Ti₂C, in space group R-3m, lies 30 meV per atom above the crystal.", "The relaxed crystal is itself among the listed phases, one built by analogy with a form of Ti₂C.", "No lower state came from starting with parallel spins."]}, "run_times": {"relaxation_and_ground_state": ["The learned potential PET-MAD, first guess at the structure, which DFT may not use (12 atoms): 18 s on 4 vCPUs (AMD EPYC).", "r²SCAN single point, 5 runs (12 atoms): from 10 s (6×6×6 k-mesh, light settings) to 18 s (6×6×6 k-mesh, spin-polarised, light settings) on 4 vCPUs (AMD EPYC), summing to 72 s.", "r²SCAN relaxation, 2 runs (12 atoms): 13 s (6×6×6 k-mesh, 2 steps) and 15 s (5×5×5 k-mesh, 5 steps) on 4 vCPUs (AMD EPYC).", "r²SCAN single point with band energies, 3 runs (12 atoms, 6×6×6 k-mesh): from 11 s (bands at 11 k-points) to 19 s (bands at 45 k-points) on 4 vCPUs (AMD EPYC), summing to 44 s.", "r²SCAN single point with band energies (12 atoms, 6×6×6 k-mesh, bands at 145 k-points): 12 s on 16 vCPUs (AMD EPYC).", "r²SCAN single point with density of states (12 atoms, 5×5×5 k-mesh, 10×10×10 k-mesh for the density of states): 15 s on 4 vCPUs (AMD EPYC).", "r²SCAN+SOC single point with density of states (12 atoms, 5×5×5 k-mesh, 10×10×10 k-mesh for the density of states): 17 s on 16 vCPUs (AMD EPYC).", "Together these used 20 vCPU-minutes."]}}